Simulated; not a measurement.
{"formula": "Na7US6", "space_group": "R3", "property": "effective masses", "method": {"name": "r²SCAN without spin–orbit coupling or phonons, as the bare bands' conductivity masses, averaged over each edge's carriers at 300 K", "program": "The DFT code and BoltzTraP2 26.3.1"}, "notes": ["A carrier's mass is the harmonic mean over directions.", "The distance to the next band is the least at one k-point, among the states within 0.1 eV of the edge.", "The moments are held in their order, which a real crystal may have lost at 300 K. Another order, even of nearly the same energy, can halve or double a heavy mass.", "Values are capped at 50 mₑ. A heavier mass is only rough, and the interpolation's noise can make it far too light.", "In reality an actinide's 5f bands are much changed by spin–orbit coupling and by correlation, which are left out, so the figures for any edge that is made of them are only a rough guide.", "The remaining notes are on the crystal's structure and ground state.", "A partly filled 5f shell has several states in r²SCAN, and a calculation can end in one that is up to 0.1 eV per atom above the lowest, with another gap and another ranking of the magnetic orders.", "The ground state's moments on uranium are the spins alone, without the orbital moments that spin–orbit coupling brings. The real moments on uranium, and their order, may be quite different, or they may vanish.", "r²SCAN puts the filled 5f levels of uranium too high and the empty ones too low, so the real gap may be much wider than r²SCAN's.", "With spin–orbit coupling a gap in r²SCAN is usually too narrow, so it needn't be nearer the real one than the gap without.", "r²SCAN can choose the wrong magnetic order, or give one to a crystal that really has none."], "caution": "Some of these results are doubtful; see the notes after them.", "structure": {"cell": {"a": 7.842, "c": 18.93}, "sites": [["Na", "3a", 0, 0, 0], ["Na", "9b", 0.0098, 0.3879, 0.4502], ["Na", "9b", 0.0163, 0.7361, 0.5697], ["U", "3a", 0, 0, 0.3423], ["S", "9b", 0.055, 0.6711, 0.0861], ["S", "9b", 0.0647, 0.3621, 0.9324]], "relaxed_in": "r²SCAN", "starting_structure": "a calculated one from the Alexandria database"}, "values": {"electron_mass_mₑ": 9.9, "electron_masses_by_direction_mₑ": {"in the ab plane": 6.6, "along c": "over 50"}, "electron_density_of_states_mass_mₑ": 11, "effective_density_of_conduction_states_at_300_K_per_cm3": 9.3e+20, "distance_to_the_next_conduction_band_of_its_spin_eV": 0.07, "hole_mass_mₑ": "over 50", "hole_masses_by_direction_mₑ": {"in the ab plane": "over 50", "along c": "over 50"}, "hole_density_of_states_mass_mₑ": 22, "effective_density_of_valence_states_at_300_K_per_cm3": 2.6e+21, "distance_to_the_next_valence_band_of_its_spin_eV": 0.41}, "ground_state": {"method": "r²SCAN", "program": "dft", "energy_above_hull_meV_per_atom": 51, "magnetic_order": "antiferromagnetic"}, "notes_on_the_results": {"notes": ["Electrons: 6.63 mₑ in the ab plane and 1400 along c, with a harmonic mean of 9.92. Their density-of-states mass, with all bands and valleys, is 11.1 mₑ. At the edge's own wavevector, the next band of its spin lies 0.17 eV higher. Among the states within 0.1 eV of the edge, that vertical distance falls to about 0.07 eV.", "Holes: 930 mₑ in the ab plane and 48000 along c, with a harmonic mean of 1400. Their density-of-states mass, with all bands and valleys, is 22.1 mₑ. At the edge's own wavevector, the next band of its spin lies 0.42 eV lower. Among the states within 0.1 eV of the edge, that vertical distance falls to about 0.41 eV.", "The gap of these bands, 1.48 eV, is well under HSE06's, 2.71, so their edges may be other states than the real ones, or have other shapes.", "The magnetic cell is twice as large as the crystal's primitive cell. That folds the bands, so the next band can be the same one, brought from another wavevector.", "The remaining notes are on the crystal's structure and ground state.", "The spins lie 7.8 Å or more apart and hardly couple, so they would be paramagnetic at all but the lowest temperatures."], "on_the_method": {"known_error": "We have no test on magnets or on bands as narrow as its electrons' and holes', whose masses depend strongly on the functional, and whose real carriers often hop as small polarons."}}, "run_times": {"this_property": ["r²SCAN single point with band energies, 5 runs (28 atoms, 64 k-points, spin-polarised): from 27 s (bands at 1 k-point) to 7.8 min (bands at 320 k-points) on 16 vCPUs (Intel Xeon), summing to 19 min.", "BoltzTraP2, band interpolation and Boltzmann transport (28 atoms, 20 bands, 111 irreducible k-points): 4 s on 4 vCPUs (AMD EPYC).", "Together these used 5.1 vCPU-hours."]}}